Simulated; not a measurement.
{"formula": "CaYRh4Sn2", "space_group": "P-6m2", "property": "Bader charges", "method": {"name": "r²SCAN, with Bader's analysis of the density", "program": "our DFT code", "known_error": "In our tests on over 100 crystals, our DFT code's and VASP's mean charges of an element differed by 0.01 e in the median, and by about 0.3 e at most, in perchlorates, where our DFT code's match a calculation with all the electrons."}, "notes": ["A Bader charge is not an oxidation state: in a salt it's usually smaller, and in an alloy it also counts how the atoms share the space.", "Our own script averages the atoms' charges, and gives any maximum of the density on a bond between two like atoms of a non-metal or metalloid to those atoms.", "Electrons between the atoms, as in an electride, count as an atom's unless the density has a maximum there.", "The values leave out spin–orbit coupling."], "structure": {"cell": {"a": 4.46, "c": 9.149}, "sites": [["Ca", "1a", 0, 0, 0], ["Y", "1d", "1/3", "2/3", 0.5], ["Rh", "2g", 0, 0, 0.3366], ["Rh", "2h", "1/3", "2/3", 0.1832], ["Sn", "2i", "2/3", "1/3", 0.2531]], "relaxed_in": "r²SCAN", "starting_structure": "a calculated one from the Open Quantum Materials Database"}, "values": {"mean_charges_e": {"Ca": 1.39, "Y": 1.74, "Rh": -0.94, "Sn": 0.31}, "mean_basin_volumes_Å3": {"Ca": 13.4, "Y": 14.7, "Rh": 21.8, "Sn": 21.3}}, "ground_state": {"method": "r²SCAN", "program": "our DFT code", "energy_above_hull_meV_per_atom": 59, "magnetic_order": "none"}, "run_times": {"this_property": ["Our DFT code, r²SCAN single point with Bader charges (8 atoms, 726 k-points): 33 s on 4 vCPUs (AMD EPYC)."]}}